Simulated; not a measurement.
{"formula": "Ca4Ag2Ge", "space_group": "R-3m", "property": "relaxed structure and formation energy", "method": {"name": "r²SCAN", "program": "dft", "known_error": "On alloys and other crystals with few anions or none in our tests, it missed measured formation enthalpies by 0.05 eV per atom and volumes by 1.5% on average. Its competing phases and elements may have used any of our builds. Put on one zero, their energies agreed within 0.13 meV per atom in nine of ten, but about one magnetic run in fifty ended in another state."}, "notes": ["A learned potential took the relaxation's first steps, and DFT finished it. No distortion of lower symmetry was looked for, except any that an order of spins or orbitals brings, so the crystal may be unstable against one.", "The hull is built from a list of measured and predicted phases of these elements, in the same method. Most of those were relaxed by a learned potential and then loosely by DFT, which in a few left the potential's cell as it was.", "In our tests the cohesive energies of 22 transition metals missed by 0.4 eV per atom on average, and a compound carries its elements' errors in proportion.", "The states at the Fermi level are averaged over about 0.1 eV.", "A label such as Ca1 counts that element's sites, in the structure's order.", "The formation energy is relative to fcc Ca, fcc Ag and diamond Ge.", "Our list of phases has no other structure of this formula, so none was compared."], "values": {"formation_energy_eV_per_atom": -0.373, "energy_above_hull_meV_per_atom": 113, "cohesive_energy_eV_per_atom": 2.94, "band_gap_eV": 0.0, "states_at_fermi_level_per_eV_per_atom": 0.29, "unenhanced_sommerfeld_coefficient_mJ_per_K2_per_mol_of_atoms": 0.68, "density_g_per_cm3": 3.86, "volume_Å3_per_atom": 27.57, "magnetic_order": "none", "dimensions_of_bonding": 3, "is_polar": false, "nearest_neighbours_Å": {"Ca–Ag": 3.13, "Ca–Ge": 3.14}, "neighbours": {"Ca1": "4 Ag (3 at 3.13 and 1 at 3.17 Å), 1 Ge at 3.14 Å and 6 Ca (3 at 3.64 and 3 at 3.68 Å)", "Ca2": "3 Ge at 3.14 Å, 4 Ag (3 at 3.17 and 1 at 3.18 Å) and 6 Ca (3 at 3.62 and 3 at 3.64 Å)", "Ag": "8 Ca (3 at 3.13, 4 at 3.17 and 1 at 3.18 Å) [cube]", "Ge": "8 Ca at 3.14 Å [cube]"}, "shortest_distances_of_other_pairs_Å": {"Ag–Ge": 3.66}, "lowest_mixture_of_other_formulas": [{"formula": "CaAg", "space_group": "Pnma", "share_of_atoms": 0.571, "formation_energy_eV_per_atom": -0.308, "structure_is_by_analogy": true}, {"formula": "Ca2Ge", "space_group": "Pnma", "share_of_atoms": 0.429, "formation_energy_eV_per_atom": -0.723, "structure_is_from": "the Materials Project"}], "energy_above_that_mixture_meV_per_atom": 113}, "structure": {"cell": {"a": 5.136, "c": 25.345}, "sites": [["Ca", "6c", 0, 0, 0.1238], ["Ca", "6c", 0, 0, 0.3742], ["Ag", "6c", 0, 0, 0.2487], ["Ge", "3a", 0, 0, 0]], "relaxed_in": "r²SCAN", "before_relaxation": {"source": "a calculated one from the Alexandria database", "space_group": "R-3m", "cell": {"a": 5.175, "c": 25.548}, "sites": [["Ca", "6c", 0, 0, 0.1236], ["Ca", "6c", 0, 0, 0.374], ["Ag", "6c", 0, 0, 0.2481], ["Ge", "3a", 0, 0, 0]]}}, "notes_on_the_results": {"notes": ["The CaAg in the mixture lies 2 meV per atom below a measured form, which is in space group Cmcm (COD 1509163).", "No moments survive from a start with parallel spins.", "Its electrons could fill whole bands, but these overlap the next by at least 0.98 eV."]}, "run_times": {"relaxation_and_ground_state": ["The learned potential PET-MAD, first guess at the structure, which DFT may not use (7 atoms): 15 s on 4 vCPUs (AMD EPYC).", "r²SCAN single point, 4 runs (7 atoms): from 5 s (196 k-points, light settings) to 15 s (49 k-points, spin-polarised) on 4 vCPUs (Intel Xeon), summing to 36 s.", "r²SCAN relaxation (7 atoms, 196 k-points, 5 steps): 10 s on 4 vCPUs (Intel Xeon).", "r²SCAN single point with band energies (7 atoms, 256 k-points, bands at 150 k-points): 6 s on 16 vCPUs (AMD EPYC).", "Together these used 5.7 vCPU-minutes."]}}